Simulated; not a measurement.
{"formula": "MgPdF6", "space_group": "P-31c", "property": "relaxed structure and formation energy", "method": {"name": "r²SCAN", "program": "dft", "known_error": "On oxides and halides in our tests, it missed measured formation enthalpies by 0.07 eV per atom and volumes by 1% on average. Its competing phases and elements may have used any of our builds. Put on one zero, their energies agreed within 0.13 meV per atom in nine of ten, but about one magnetic run in fifty ended in another state."}, "notes": ["A learned potential took the relaxation's first steps, and DFT finished it. No distortion of lower symmetry was looked for, except any that an order of spins or orbitals brings, so the crystal may be unstable against one.", "The hull is built from a list of measured and predicted phases of these elements, in the same method. Most of those were relaxed by a learned potential and then loosely by DFT, which in a few left the potential's cell as it was.", "In our tests the cohesive energies of 22 transition metals missed by 0.4 eV per atom on average, and a compound carries its elements' errors in proportion.", "The formation energy is relative to hcp Mg, fcc Pd (ferromagnetic in r²SCAN, unlike the real metal; the moments lower that metal by about 10 meV per Pd atom) and F₂ molecules.", "In our tests on compounds of Rh, Ir, Pd, Pt or Au with oxygen or a halogen, the gap in r²SCAN was typically 30 to 50% narrower than HSE06's, which may itself be too wide."], "structure": {"cell": {"a": 4.864, "c": 9.17}, "sites": [["Mg", "2c", "1/3", "2/3", 0.25], ["Pd", "2b", 0, 0, 0], ["F", "12i", 0.0121, 0.3259, 0.1217]], "relaxed_in": "r²SCAN", "before_relaxation": {"source": "a calculated one from the Alexandria database", "space_group": "P-31c", "cell": {"a": 4.982, "c": 9.3}, "sites": [["Mg", "2c", "1/3", "2/3", 0.25], ["Pd", "2b", 0, 0, 0], ["F", "12i", 0.016, 0.3265, 0.1219]]}}, "values": {"formation_energy_eV_per_atom": -2.35, "energy_above_hull_meV_per_atom": 8, "cohesive_energy_eV_per_atom": 3.74, "band_gap_eV": 2.32, "gap_is_direct": true, "least_direct_gap_eV": 2.32, "density_g_per_cm3": 4.33, "volume_Å3_per_atom": 11.74, "magnetic_order": "none", "dimensions_of_bonding": 3, "is_polar": false, "nearest_neighbours_Å": {"Pd–F": 1.92, "Mg–F": 2.0}, "neighbours": {"Mg": "6 F at 2.00 Å [MgF₆ octahedron, angles 88 to 95°]", "Pd": "6 F at 1.92 Å [PdF₆ octahedron]", "F": "1 Pd at 1.92 Å and 1 Mg at 2.00 Å"}, "shortest_distances_of_other_pairs_Å": {"Mg–Pd": 3.63}, "lowest_mixture_of_other_formulas": [{"formula": "PdF4", "space_group": "I4_1md", "share_of_atoms": 0.625, "formation_energy_eV_per_atom": -1.362, "structure_is_from": "the Materials Project"}, {"formula": "MgF2", "space_group": "P4_2/mnm", "share_of_atoms": 0.375, "formation_energy_eV_per_atom": -3.835, "structure_is_from": "the Materials Project"}], "energy_above_that_mixture_meV_per_atom": -60}, "measured": ["Measured on MgPdF6 (LiSbF6 type, R-3): density 4.21 g/cm³ (X-ray).", "Measured on MgPdF6 (R-3): volume 12.06 Å³/atom (diffraction)."], "notes_on_the_results": {"notes": ["Through its 6 F, Mg shares corners with 6 Pd. Through its 6 F, Pd shares corners with 6 Mg.", "The crystal lies 8 meV per atom above another structure of this formula, a measured one (COD 1537398) in space group R-3. That structure has a formation energy of −2.358 eV per atom and 12.0 Å³ per atom, and is listed with 8 atoms in its primitive cell. On its own mesh of k-points, that structure's gap is 2.5 eV in r²SCAN.", "No moments survive from a start with parallel spins.", "The band gap is direct, at M."]}, "run_times": {"relaxation_and_ground_state": ["The learned potential PET-MAD, first guess at the structure, which DFT may not use (16 atoms): 13 s on 4 vCPUs (AMD EPYC).", "r²SCAN single point, 2 runs (16 atoms): 13 s (75 k-points, spin-polarised) and 13 s (256 k-points) on 4 vCPUs (AMD EPYC).", "r²SCAN relaxation (16 atoms, 75 k-points, 6 steps): 12 s on 4 vCPUs (AMD EPYC).", "r²SCAN single point with band energies, 2 runs (16 atoms, 75 k-points): 9 s (bands at 23 k-points) and 14 s (bands at 54 k-points) on 4 vCPUs (AMD EPYC).", "Together these used 4.9 vCPU-minutes."]}}